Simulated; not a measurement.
{"formula": "YCu12", "space_group": "I4/mmm", "property": "electric field gradients and quadrupole couplings", "method": {"name": "r²SCAN", "program": "dft", "known_error": "In our tests on 74 crystals, 83 quadrupole couplings of various elements lay typically 10% from the measured ones, and within 25% four times in five, though small ones can be far off."}, "notes": ["The gradients are for atoms at rest. Vzz is the tensor's principal value of largest size. A coupling is the size of eQVzz/h, for the isotope's tabulated quadrupole moment Q (Stone, IAEA, INDC(NDS)-0833, 2021). A site's number counts its element's sites in the structure's order."], "caution": "Some of these results are doubtful; see the notes after them.", "structure": {"cell": {"a": 8.376, "c": 4.783}, "sites": [["Y", "2a", 0, 0, 0], ["Cu", "8f", 0.25, 0.25, 0.25], ["Cu", "8i", 0.3558, 0, 0], ["Cu", "8j", 0.2761, 0.5, 0]], "relaxed_in": "r²SCAN", "starting_structure": "a calculated one, made by putting other elements into a structure from the Materials Project or the Crystallography Open Database and relaxing it with the learned potential PET-OMat"}, "values": {"sites": {"Y": {"Vzz_1e21_V_per_m2": 0.37, "asymmetry": 0.0}, "Cu1": {"Vzz_1e21_V_per_m2": -3.59, "asymmetry": 0.87, "Vzz_axis": "at 25° to its shortest bond (to Cu)", "isotope": "63Cu", "quadrupole_coupling_size_MHz": 19.1, "highest_NQR_line_MHz": 10.7}, "Cu2": {"Vzz_1e21_V_per_m2": 2.78, "asymmetry": 0.52, "Vzz_axis": "at right angles to c (towards a neighbouring Cu)", "isotope": "63Cu", "quadrupole_coupling_size_MHz": 14.8, "highest_NQR_line_MHz": 7.72}, "Cu3": {"Vzz_1e21_V_per_m2": -3.73, "asymmetry": 0.03, "Vzz_axis": "at right angles to c", "isotope": "63Cu", "quadrupole_coupling_size_MHz": 19.9, "highest_NQR_line_MHz": 9.94}}}, "ground_state": {"method": "r²SCAN", "program": "dft", "energy_above_hull_meV_per_atom": 15, "magnetic_order": "none"}, "notes_on_the_results": {"notes": ["By Löwdin's projections, Cu1's d orbitals hold 9.78 electrons, and dxy + dx²−y² − (dxz + dyz)/2 − dz² is 0.00, with z along the axis of Vzz; Cu2's d orbitals hold 9.80 electrons, and dxy + dx²−y² − (dxz + dyz)/2 − dz² is +0.01, with z along the axis of Vzz; Cu3's d orbitals hold 9.77 electrons, and dxy + dx²−y² − (dxz + dyz)/2 − dz² is +0.01, with z along the axis of Vzz. These counts move charge from anions to cations, so they compare only between sites with like neighbours, and to about 0.03 electron. A positive imbalance makes Vzz more positive, but uneven p orbitals, which aren't counted, often outweigh it.", "At Y, a coarser mesh of k-points may change the gradient by up to a quarter, or by 0.04 × 10²¹ V/m² where it is small.", "Where the asymmetry is near 1, Vzz's sign and axis say little."]}, "run_times": {"this_property": ["r²SCAN single point with electric field gradients (13 atoms, 1,215 k-points): 14 s on 16 vCPUs (AMD EPYC).", "r²SCAN single point with electric field gradients (13 atoms, 648 k-points): 52 s on 4 vCPUs (Intel Xeon).", "r²SCAN single point (13 atoms, 648 k-points): 45 s on 4 vCPUs (AMD EPYC).", "Together these used 10 vCPU-minutes."]}}